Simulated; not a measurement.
{"formula": "KMnVTe3", "space_group": "P2_1/m", "property": "electric field gradients and quadrupole couplings", "method": {"name": "r²SCAN+rVV10", "program": "dft", "known_error": "In our tests on 74 crystals, none a known magnet or with a U, 83 quadrupole couplings lay typically 10% from the measured ones, but small ones can be far off, and in four salts with nearly degenerate d orbitals Fe's Mössbauer splittings were mostly 1.6 to 3 times too large."}, "notes": ["The gradients are for atoms at rest. Vzz is the tensor's principal value of largest size. A coupling is the size of eQVzz/h, for the isotope's tabulated quadrupole moment Q (Stone, IAEA, INDC(NDS)-0833, 2021). A site's number counts its element's sites in the structure's order.", "Spin–orbit coupling is left out, which can move the gradients at and beside Te. In our tests it moved some heavy elements' by next to nothing, and Bi's in Bi₂Se₃ by over half.", "The gradients are those of the magnetic state, whose order, uneven filling of the orbitals or slight distortion can give a site a gradient or an asymmetry that the structure's symmetry forbids. Where it makes a site's atoms differ, the largest is given. An NQR line leaves out the hyperfine field of that order, which would split it.", "The remaining notes are on the crystal's structure and ground state.", "r²SCAN+rVV10 can choose the wrong magnetic order, or give one to a crystal that really has none."], "caution": "Some of these results are doubtful; see the notes after them.", "values": {"sites": {"K": {"Vzz_1e21_V_per_m2": -0.33, "asymmetry": 0.04, "isotope": "39K", "quadrupole_coupling_size_MHz": 0.481, "highest_NQR_line_MHz": 0.241}, "Mn": {"Vzz_1e21_V_per_m2": -1.96, "asymmetry": 0.14, "isotope": "55Mn", "quadrupole_coupling_size_MHz": 15.7, "highest_NQR_line_MHz": 4.68}, "V": {"Vzz_1e21_V_per_m2": 4.3, "asymmetry": 0.48, "Vzz_axis": "at 19° to its shortest bond (to Te)", "isotope": "51V", "quadrupole_coupling_size_MHz": 5.4, "highest_NQR_line_MHz": 1.13}, "Te1": {"Vzz_1e21_V_per_m2": -12.4, "asymmetry": 0.35}, "Te2": {"Vzz_1e21_V_per_m2": 9.99, "asymmetry": 0.11}, "Te3": {"Vzz_1e21_V_per_m2": 6.47, "asymmetry": 0.82}}}, "structure": {"cell": {"a": 9.042, "b": 4.166, "c": 10.805, "beta": 119.26}, "sites": [["K", "2e", 0.0457, 0.25, 0.2482], ["Mn", "2e", 0.5255, 0.25, 0.6065], ["V", "2e", 0.4732, 0.25, 0.122], ["Te", "2e", 0.3039, 0.25, 0.841], ["Te", "2e", 0.6883, 0.25, 0.4514], ["Te", "2e", 0.7429, 0.25, 0.8796]], "relaxed_in": "r²SCAN+rVV10", "starting_structure": "a calculated one from the Alexandria database"}, "ground_state": {"method": "r²SCAN+rVV10", "program": "dft", "energy_above_hull_meV_per_atom": 37, "magnetic_order": "antiferromagnetic"}, "notes_on_the_results": {"notes": ["By Löwdin's projections, V's d orbitals hold 3.79 electrons, and dxy + dx²−y² − (dxz + dyz)/2 − dz² is +0.20, with z along the axis of Vzz. These counts move charge from anions to cations, so they compare only between sites with like neighbours, and to about 0.03 electron. A positive imbalance makes Vzz more positive, but uneven p orbitals, which aren't counted, often outweigh it.", "Where the asymmetry is near 1, Vzz's sign and axis say little.", "The remaining notes are on the crystal's structure and ground state.", "The crystal's relaxation moved far from the starting structure.", "The ground state's band edges weren't searched for again with spin–orbit coupling, so its gap with that may be too wide.", "Calculated moments can open a gap as narrow as this crystal's in one that is really a metal, as r²SCAN's do in TaSe₂, though a real gap may also be wider."]}, "run_times": {"this_property": ["r²SCAN+rVV10 single point with electric field gradients (24 atoms, 60 k-points, spin-polarised): 84 s on 16 vCPUs (Intel Xeon).", "r²SCAN+rVV10 single point (24 atoms, 60 k-points, spin-polarised): 2.0 min on 16 vCPUs (Intel Xeon).", "Together these used 54 vCPU-minutes."]}}